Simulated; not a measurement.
{"formula": "RuPdZnSn", "space_group": "Pmmm", "property": "plasma frequency and Fermi velocity", "method": {"name": "r²SCAN", "program": "The DFT code and BoltzTraP2 26.3.1", "known_error": "In our tests on 28 metals, its plasma frequencies missed the measured ones by 13% in the median and were mostly too high, most of all in the magnets Fe and FeSn, at 1.7 and 2.6 times the measured."}, "notes": ["BoltzTraP2 interpolated the bands from 1320 irreducible k-points. The sums over the Fermi surface are at 300 K, without spin–orbit coupling. The plasma frequency is Drude's, unscreened. All electrons are taken to have one mean free path λ, which isn't calculated. Correlations that make electrons heavier are left out."], "values": {"plasma_frequency_eV": 4.77, "rms_fermi_velocity_1e5_m_per_s": 5.95, "resistivity_times_mean_free_path_1e-16_ohm_m2": 14.8, "lowest_plasma_frequency_eV": 4.51, "highest_plasma_frequency_eV": 5.18, "resistivity_times_mean_free_path_along_best_axis_1e-16_ohm_m2": 14.2, "resistivity_times_mean_free_path_along_worst_axis_1e-16_ohm_m2": 15.7}, "structure": {"cell": {"a": 3.199, "b": 4.333, "c": 4.434}, "sites": [["Ru", "1a", 0, 0, 0], ["Pd", "1g", 0, 0.5, 0.5], ["Zn", "1d", 0.5, 0, 0.5], ["Sn", "1f", 0.5, 0.5, 0]], "relaxed_in": "r²SCAN", "starting_structure": "a calculated one from the Alexandria database"}, "ground_state": {"method": "r²SCAN", "program": "dft", "energy_above_hull_meV_per_atom": 86, "magnetic_order": "none"}, "notes_on_the_results": {"notes": ["The plasma frequency is 5.18 eV along b, 4.58 along a and 4.51 along c, with a root mean square of 4.77. On their own k-mesh, these sums have 0.38 states per eV and atom at the Fermi level.", "The resistivity times λ is 14.2 × 10⁻¹⁶ Ω m² along b, 14.5 along c and 15.7 along a, with a harmonic mean of 14.8."]}, "run_times": {"this_property": ["r²SCAN single point with band energies, 4 runs (4 atoms, 756 k-points): from 10 s (bands at 528 k-points) to 20 s (bands at 320 k-points) on 4 vCPUs, summing to 59 s.", "r²SCAN single point with band energies (4 atoms, 756 k-points, bands at 1,320 k-points): 13 s on 16 vCPUs (Intel Xeon).", "BoltzTraP2, band interpolation and Boltzmann transport, 3 runs (4 atoms, 4 bands): from 9 s (205 irreducible k-points) to 13 s (1,320 irreducible k-points) on 4 vCPUs (Intel Xeon), summing to 31 s.", "Together these used 9.5 vCPU-minutes."]}}